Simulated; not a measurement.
{"formula": "Nb12PdGa3", "space_group": "Pmmm", "property": "orbital make-up of the electronic states", "method": {"name": "r²SCAN, with Löwdin's projections of the states", "program": "our DFT code", "known_error": "In our tests on 61 crystals, our DFT code and VASP agreed within 0.05 eV on a centre and 1 point on a share nine times in ten, but another choice of orbitals often changes a share by 10 to 60% of itself, and typically moves a centre by 0.1 eV, or by 0.3 for an early metal's d and 0.7 for a metal's p."}, "notes": ["Our DFT code projects the states on free atoms' orbitals, made orthogonal by Löwdin's method, and our own script averages over energy, so counts and shares are approximate.", "A shell's centre is the mean energy of the middle 80% of its filled states, over all its element's atoms, and its marks are the means around their 10% and 90% points. Its count includes its share of the bonds, so a formally empty shell has one too.", "Energies are from the Fermi level, and states are counted down to −12 eV, or −17 for Nb 4d, Ga 4s and Ga 4p. A shell may have gaps between its marks, so its centre is a mean and needn't be a level. Weight in a distant band can pull a mark far out, and the centre too.", "Densities of states are of both spins, and are converged to about 5%, except beside narrow peaks and in dips. Those at the Fermi level are averaged over about 0.1 eV, so beside a steep edge they take in its tail.", "The rest of the states lies in shells that aren't named, such as most elements' outer s, or in no orbital, as between the atoms. Most metals' empty p shells aren't projected on, so their neighbours' counts and shares take in part of that weight."], "values": {"filled_shells": {"Nb 4d": {"electrons_per_atom": 4.2, "centre_eV": -1.99, "lower_mark_eV": -4.3, "upper_mark_eV": -0.4}, "Pd 4d": {"electrons_per_atom": 9.0, "centre_eV": -4.24, "lower_mark_eV": -4.8, "upper_mark_eV": -2.4}, "Ga 4s": {"electrons_per_atom": 1.0, "centre_eV": -7.12, "lower_mark_eV": -7.9, "upper_mark_eV": -3.9}, "Ga 4p": {"electrons_per_atom": 2.3, "centre_eV": -2.75, "lower_mark_eV": -4.4, "upper_mark_eV": -0.9}}, "states_at_the_fermi_level_per_eV_per_atom": 1.29, "mean_states_per_eV_per_atom_in_ranges_from_the_fermi_level": {"−1.5 to 0 eV": 0.91, "−0.3 to 0 eV": 0.95, "0 to 0.3 eV": 1.32, "0 to 1.5 eV": 0.67}, "shares_at_the_fermi_level_percent": {"Nb 4d": 84, "Ga 4p": 5, "Pd 4d": 3, "Ga 4s": 1, "the rest": 8}, "states_at_the_fermi_level_per_eV_per_atom_of_its_element": {"Nb 4d": 1.44, "Pd 4d": 0.55, "Ga 4s": 0.042, "Ga 4p": 0.35}}, "structure": {"cell": {"a": 5.15, "b": 5.167, "c": 10.357}, "sites": [["Nb", "2m", 0, 0.2526, 0], ["Nb", "2n", 0, 0.2472, 0.5], ["Nb", "2s", 0.5, 0, 0.12], ["Nb", "2s", 0.5, 0, 0.3715], ["Nb", "4x", 0.2511, 0.5, 0.2505], ["Pd", "1f", 0.5, 0.5, 0], ["Ga", "1h", 0.5, 0.5, 0.5], ["Ga", "2q", 0, 0, 0.252]], "relaxed_in": "r²SCAN", "starting_structure": "a calculated one from the Alexandria database"}, "ground_state": {"method": "r²SCAN", "program": "our DFT code", "energy_above_hull_meV_per_atom": 39, "magnetic_order": "none"}, "notes_on_the_results": {"notes": ["Within 1.5 eV of the Fermi level the density of states, per eV and atom and averaged over about 0.1 eV, is highest (1.44) at +0.10 eV. It stays above half of that from −0.58 to +0.47 eV. Within 1.5 eV of the Fermi level it is lowest (0.37) at −0.75 eV."]}, "run_times": {"this_property": ["Our DFT code, r²SCAN single point with density of states (16 atoms, 196 k-points, 1,183-point k-mesh for the density of states): 32 s on 16 vCPUs (AMD EPYC)."]}}